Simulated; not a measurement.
{"formula": "Ba3NiSb2O9", "space_group": "P-3m1", "property": "altermagnetism and spin splitting", "method": {"name": "r²SCAN+U (U = 2.4 eV on Ni)", "program": "dft", "known_error": "Its classing of a given order agreed with a second analysis for all 137 antiferromagnets in our tests, so it is as sure as the calculated order and structure."}, "notes": ["These values belong to the calculated collinear order, which may well not be the real one, and another order would have others.", "The values leave out spin–orbit coupling.", "The remaining notes are on the crystal's structure and ground state.", "In our tests on oxides of divalent Mn or Ni, the gap in r²SCAN with a U was mostly too narrow, by up to 1.8 eV.", "r²SCAN+U can choose the wrong magnetic order, or give one to a crystal that really has none."], "caution": "The crystal's structure or ground state is in some doubt; see the notes after the results.", "values": {"is_altermagnet": false, "largest_spin_moment_within_a_sphere_μB": 1.73}, "structure": {"cell": {"a": 5.762, "c": 7.093}, "sites": [["Ba", "1a", 0, 0, 0], ["Ba", "2d", "1/3", "2/3", 0.345], ["Ni", "1b", 0, 0, 0.5], ["Sb", "2d", "1/3", "2/3", 0.8274], ["O", "3e", 0.5, 0, 0], ["O", "6i", 0.1703, 0.8297, 0.6766]], "relaxed_in": "r²SCAN+U (U = 2.4 eV on Ni)", "starting_structure": "a calculated one from the Alexandria database"}, "ground_state": {"method": "r²SCAN+U", "program": "dft", "energy_above_hull_meV_per_atom": 0, "magnetic_order": "antiferromagnetic"}, "notes_on_the_results": {"notes": ["In the calculated order, spins are opposed in 2/3 of the Ni–Ni pairs at 5.76 Å and in all at 7.09 Å. The real crystal's pattern can be another.", "It isn't an altermagnet, since a translation takes one spin's atoms to the other's, which makes the two spins' bands the same at every k-point. None of the orders that were searched is one.", "The remaining notes are on the crystal's structure and ground state.", "A non-collinear magnetic order, of which none was calculated, is likely to be lower."]}}